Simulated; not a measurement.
{"formula": "C4H4O4N2", "space_group": "P2_1/c", "property": "band gap", "method": {"name": "HSE06, without phonons or spin–orbit coupling, but for the values that name the coupling", "program": "dft", "known_error": ""}, "caution": "The crystal's structure or ground state is in some doubt; see the notes after the results.", "structure": {"cell": {"a": 3.586, "b": 10.123, "c": 7.745, "beta": 100.23}, "sites": [["C", "4e", 0.0485, 0.0562, 0.0557], ["C", "4e", 0.2857, 0.0441, 0.2096], ["H", "4e", 0.0684, 0.6524, 0.4856], ["H", "4e", 0.4195, 0.5456, 0.7653], ["O", "4e", 0.2448, 0.2338, 0.771], ["O", "4e", 0.3595, 0.6436, 0.0535], ["N", "4e", 0.3939, 0.1592, 0.3155]], "relaxed_in": "r²SCAN+rVV10", "starting_structure": "a measured one from the Crystallography Open Database"}, "values": {"band_gap_eV": 2.84, "gap_type": "direct", "valence_top_at": "Γ", "conduction_bottom_at": "Γ", "least_direct_gap_eV": 2.84, "band_gap_with_spin_orbit_eV": 2.84}, "ground_state": {"method": "r²SCAN+rVV10", "program": "dft", "energy_above_hull_meV_per_atom": 704, "band_gap_eV": 2.1, "magnetic_order": "none"}, "notes_on_the_results": {"notes": ["Spin–orbit coupling doesn't change the gap in r²SCAN on this structure, and so is taken not to change HSE06's.", "The remaining notes are on the crystal's structure and ground state.", "Its volume ends 10% smaller and its cell's a ends 6% shorter than in the measured structure from which it began. The calculation leaves out thermal and zero-point expansion."]}, "run_times": {"this_property": ["HSE06 single point with band energies (28 atoms, 48 k-points, bands at 4 k-points): 23 s on 16 vCPUs (AMD EPYC).", "r²SCAN single point (28 atoms, 48 k-points): 12 s on 4 vCPUs (Intel Xeon).", "r²SCAN single point (28 atoms, 144 k-points): 9 s on 16 vCPUs (AMD EPYC).", "r²SCAN single point with band energies (28 atoms, 48 k-points, bands at 104 k-points): 9 s on 16 vCPUs (AMD EPYC).", "r²SCAN single point with band energies (28 atoms, 48 k-points, bands at 5 k-points): 9 s on 4 vCPUs (Intel Xeon).", "r²SCAN+SOC single point with band energies (28 atoms, 48 k-points, with a search for the band edges over many further k-points): 14 s on 16 vCPUs (AMD EPYC).", "Together these used 16 vCPU-minutes.", "Of these, the runs added for a study of the band edges with spin–orbit coupling (methods run: r²SCAN, r²SCAN+SOC) used 9.9 vCPU-minutes.", "A calculation may also rest on runs that weren't added for it."]}}